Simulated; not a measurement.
{"property": "energy of a planar fault", "host": "ZnO", "host_structure": "wurtzite", "fault": "I2 stacking fault on (0 0 0 1)", "condition": "+2% of biaxial strain", "series": ["The I2 stacking fault on (0 0 0 1) in wurtzite ZnO, by biaxial strain"], "definition": "The energy is the excess over the perfect crystal, for each unit of the fault's area. The strain lies in the fault's plane, and the crystal is free along the normal.", "method": "r²SCAN, with plane waves and PAW, in a periodic cell of 40 atoms with no vacuum, and one fault in its 51 Å. The stacking defines the structure, so none was searched for. The atoms and the cell relaxed along the normal, keeping the threefold symmetry. The plane waves faded out smoothly about a cutoff of 540 eV, with Gaussian smearing of 0.01 eV, and energies are taken to zero width. It was relaxed on 8×8×1 (generalised) k-points, and its energy is on 14×14×1 (generalised). The DFT code's search for lower electronic states ran on each final structure, and included magnetic ones. HSE06, PBEsol and LDA repeated it as single points on r²SCAN's structures, at 510, 510 and 510 eV. The structures were scaled by 0.999 for PBEsol and 0.986 for LDA, which brings the pure host to that functional's own volume. HSE06 took the coarser mesh, and its energies add r²SCAN's change from that to the finer one. TASK gave band edges alone. There is no spin–orbit coupling, and no vibration or temperature. Neighbours are listed out to 2.40 Å, or to 1.22 times the nearest one's distance if that is more.", "known_errors": "Against measured intrinsic, I2 and single Shockley faults in 20 semiconductors, the median error was 10% (6 mJ/m²) in r²SCAN, 11% in HSE06, 18% in PBEsol and 29% in LDA. r²SCAN missed by a factor of 1.7 to 4.6 in ZnO, where it was low, and in GaN, InN, BeO, ZnS and ZnSe, where it was high. Other stackings' energies weren't checked. Cells half as long again moved 14 faults' energies by 1.2 mJ/m² (0.5%) on average, and at most by 9 (2.5%). The effect of strain or of carriers hasn't been checked against measurements.", "fault_energy_mJ_per_m2": {"r2SCAN": 102, "HSE06": 117, "PBEsol": 82.4, "LDA": 80.3}, "agreement": "The methods agree on the sign. They span 36.7, or 38% of their mean size.", "band_edges": {"about": "These are one-electron levels of the repeated cell, with no exciton. Each shift is from the perfect crystal's edge, aligned by the atoms' potentials midway between faults, and a narrowing over the gap means that the bands overlap. r²SCAN looked for the edges at the crystal's valleys and along lines of the plane's zone, and the other functionals took its best k-points, which are in the cell's first two reciprocal vectors. A share is a level's within 6 Å of a fault's middle, where 25% of the atoms lie. A level that the fault binds weakly or repels depends on the faults' spacing, and on the field that their steps of potential leave between them. A shift away from the gap comes from the repetition, and a lone fault has none. Against 12 measured falls of an exciton's energy at stacking faults, HSE06's narrowing had a median error of 23% (0.03 eV). It was within 15% for six of seven faults in 4H-SiC and 78% too large for the (4,1) fault, and 31 to 52% too small in GaN, ZnO and GaAs. Other boundaries' levels weren't checked. Cells half as long again moved five narrowings by 0.02 eV (14%) on average, and more than doubled 3C-SiC's, which is polar.", "HSE06": {"perfect_gap_eV": 2.545, "narrowing_eV": 0.126, "last_filled_level": {"shift_eV": 0.075, "share_near_a_fault": 0.38, "k_in_the_plane": [0.0, 0.0]}, "first_empty_level": {"shift_eV": -0.05, "share_near_a_fault": 0.38, "k_in_the_plane": [0.0, 0.0]}}, "r2SCAN": {"perfect_gap_eV": 1.273, "narrowing_eV": 0.105, "last_filled_level": {"shift_eV": 0.066, "share_near_a_fault": 0.37, "k_in_the_plane": [0.0, 0.0]}, "first_empty_level": {"shift_eV": -0.039, "share_near_a_fault": 0.35, "k_in_the_plane": [0.0, 0.0]}}, "TASK": {"perfect_gap_eV": 2.267, "narrowing_eV": 0.148, "last_filled_level": {"shift_eV": 0.085, "share_near_a_fault": 0.38, "k_in_the_plane": [0.0, 0.0]}, "first_empty_level": {"shift_eV": -0.063, "share_near_a_fault": 0.41, "k_in_the_plane": [0.0, 0.0]}}, "agreement_on_the_narrowing": "The methods agree on the sign. They span 0.043, or 34% of their mean size."}, "rise_in_an_electron's_potential_energy_across_the_fault_towards_the_cation_face_eV": {"r2SCAN": -0.276, "HSE06": -0.312, "PBEsol": -0.237, "LDA": -0.245}, "at_the_fault_r2SCAN": {"energy_for_each_cell_of_the_plane_meV": 60.0, "area_of_that_cell_ang2": 9.43, "on_the_coarser_mesh_mJ_per_m2": 102, "expansion_along_the_normal_ang": 0.052, "layers_by_cubic_or_hexagonal_stacking": "hhhhhhhhhcchhhhhhhhh", "nearest_inequivalent_atoms": [{"element": "O", "height_ang": -5.4, "stacking": "hexagonal", "neighbours_ang": "4 Zn at 1.988", "bader_charge_e": -1.29}, {"element": "Zn", "height_ang": -4.84, "stacking": "hexagonal", "neighbours_ang": "4 O at 1.988", "bader_charge_e": 1.29}, {"element": "O", "height_ang": -2.85, "stacking": "hexagonal", "neighbours_ang": "4 Zn at 1.988", "bader_charge_e": -1.28}, {"element": "Zn", "height_ang": -2.28, "stacking": "cubic", "neighbours_ang": "3 O at 1.987, 1 O at 1.998", "bader_charge_e": 1.29}, {"element": "O", "height_ang": -0.28, "stacking": "cubic", "neighbours_ang": "3 Zn at 1.988, 1 Zn at 1.998", "bader_charge_e": -1.28}, {"element": "Zn", "height_ang": 0.28, "stacking": "cubic", "neighbours_ang": "3 O at 1.988, 1 O at 1.998", "bader_charge_e": 1.28}, {"element": "O", "height_ang": 2.28, "stacking": "cubic", "neighbours_ang": "3 Zn at 1.987, 1 Zn at 1.998", "bader_charge_e": -1.28}, {"element": "Zn", "height_ang": 2.85, "stacking": "hexagonal", "neighbours_ang": "4 O at 1.988", "bader_charge_e": 1.28}, {"element": "O", "height_ang": 4.84, "stacking": "hexagonal", "neighbours_ang": "4 Zn at 1.988", "bader_charge_e": -1.29}, {"element": "Zn", "height_ang": 5.4, "stacking": "hexagonal", "neighbours_ang": "4 O at 1.988", "bader_charge_e": 1.29}]}, "perfect_crystal_r2SCAN": {"space_group": "P6_3mc (186)", "unstrained_cell_to_which_the_indices_refer": {"a_ang": 3.236, "b_ang": 3.236, "c_ang": 5.212, "alpha": 90.0, "beta": 90.0, "gamma": 120.0}, "bulk_modulus_at_fixed_shape_and_sites_GPa": 150, "unstrained_gap_eV": 1.26, "stress_xx_yy_zz_GPa_tension_positive": [4.3, 4.3, 0.0], "atoms": [{"element": "O", "neighbours_ang": "3 Zn at 1.986, 1 Zn at 1.992", "bader_charge_e": -1.29}, {"element": "Zn", "neighbours_ang": "3 O at 1.986, 1 O at 1.992", "bader_charge_e": 1.29}]}, "structure_r2SCAN": {"space_group": "R3m (160)", "cell_ang": [[3.3, 0.0, 0.0], [1.65, 2.858, 0.0], [-1.65, -0.953, 51.059]], "atoms_ang": ["Zn 0.000 0.000 -0.024", "O 0.000 0.000 1.965", "Zn 1.650 0.953 2.527", "O 1.650 0.953 4.517", "Zn 0.000 0.000 5.079", "O 0.000 0.000 7.068", "Zn 1.650 0.953 7.630", "O 1.650 0.953 9.620", "Zn 0.000 0.000 10.182", "O 0.000 0.000 12.172", "Zn 1.650 0.953 12.733", "O 1.650 0.953 14.723", "Zn 0.000 0.000 15.285", "O 0.000 0.000 17.275", "Zn 1.650 0.953 17.837", "O 1.650 0.953 19.826", "Zn 0.000 0.000 20.388", "O 0.000 0.000 22.378", "Zn 1.650 0.953 22.943", "O 1.650 0.953 24.940", "Zn 3.300 1.905 25.508", "O 3.300 1.905 27.506", "Zn 0.000 0.000 28.071", "O 0.000 0.000 30.060", "Zn 3.300 1.905 30.622", "O 3.300 1.905 32.612", "Zn 0.000 0.000 33.174", "O 0.000 0.000 35.164", "Zn 3.300 1.905 35.725", "O 3.300 1.905 37.715", "Zn 0.000 0.000 38.277", "O 0.000 0.000 40.267", "Zn 3.300 1.905 40.829", "O 3.300 1.905 42.818", "Zn 0.000 0.000 43.380", "O 0.000 0.000 45.370", "Zn 3.300 1.905 45.932", "O 3.300 1.905 47.921", "Zn 0.000 0.000 48.483", "O 0.000 0.000 50.473"]}, "run_times": ["r²SCAN relaxation of the perfect crystal, in the DFT code (4 atoms): 13 s on 8 vCPUs (AMD EPYC).", "r²SCAN relaxation of a fault, with single points of it and of the perfect crystal, in the DFT code (40 atoms): 503 s on 16 vCPUs (Intel Xeon).", "HSE06 single points on r²SCAN's structures, in the DFT code (40 atoms): 1,262 s on 16 vCPUs (Intel Xeon).", "PBEsol search for the perfect crystal's volume, in the DFT code (4 atoms): 4 s on 8 vCPUs (AMD EPYC).", "PBEsol single points on r²SCAN's structures, in the DFT code (40 atoms): 352 s on 16 vCPUs (Intel Xeon).", "LDA search for the perfect crystal's volume, in the DFT code (4 atoms): 6 s on 8 vCPUs (AMD EPYC).", "LDA single points on r²SCAN's structures, in the DFT code (40 atoms): 205 s on 16 vCPUs (AMD EPYC).", "TASK single points on r²SCAN's structures, in the DFT code (40 atoms): 156 s on 16 vCPUs (AMD EPYC)."]}